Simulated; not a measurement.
{"material": "amorphous Si₆₁Ti₃₀Nb₉ oxide", "nominal_atomic_percent": {"Nb": 2.96, "O": 67.16, "Si": 20.03, "Ti": 9.85}, "how_its_cells_were_made": "The learned potential PET-MAD-S 1.6 cooled 6 melts of about 98 atoms (starting temperature 3800 to 4400 K) at 83 to 97 K/ps, with its pressure corrected to DFT's, to 45% of their starting temperature, and then to 300 K in a few ps. VASP, in r²SCAN+rVV10 without spin, then relaxed each glass's atoms and volume at 0 K. Springs kept the hot anions from pairing. So fast a quench leaves more disorder than a real glass has, and the composition may really crystallise or unmix.", "cell": "Number 1 of 6. One cell's values scatter about the glass's.", "atoms_in_the_cell": {"Nb": 2, "O": 65, "Si": 20, "Ti": 10}, "structure": {"method": "A learned potential's quench, last relaxed in r²SCAN+rVV10 by our DFT code.", "cubic_cell_side_angstrom": 11.362, "positions_angstrom": {"Nb": [[1.05, 9.82, 7.92], [7.27, 10.34, 3.97]], "O": [[11.24, 0.9, 4.18], [9.97, 1.64, 2.0], [8.96, 4.72, 6.08], [1.93, 7.29, 0.27], [1.53, 9.05, 6.27], [9.65, 5.64, 3.72], [1.91, 6.96, 4.78], [10.83, 7.38, 6.0], [4.39, 8.37, 10.48], [4.13, 1.8, 4.91], [4.88, 4.17, 2.96], [0.23, 8.92, 4.06], [5.37, 3.82, 8.74], [8.22, 3.35, 8.19], [9.78, 8.09, 2.33], [0.33, 5.02, 10.15], [9.47, 3.67, 10.94], [6.92, 8.26, 0.75], [10.69, 9.13, 8.26], [8.01, 7.69, 7.01], [2.41, 8.29, 2.39], [1.27, 5.99, 7.89], [7.09, 10.58, 5.8], [6.61, 1.81, 10.3], [5.9, 6.05, 7.47], [7.02, 5.22, 4.31], [1.56, 2.36, 6.21], [2.3, 10.33, 11.27], [4.48, 5.95, 4.74], [10.88, 10.54, 2.16], [10.09, 6.42, 8.61], [2.47, 3.86, 4.01], [2.82, 5.63, 2.12], [5.25, 10.81, 3.86], [5.7, 6.58, 2.46], [4.12, 10.93, 6.23], [0.56, 3.44, 0.8], [2.0, 1.61, 10.84], [2.08, 8.32, 8.77], [10.14, 5.47, 0.95], [7.09, 4.85, 10.61], [4.13, 8.46, 4.57], [5.65, 8.75, 7.57], [4.41, 9.51, 1.5], [8.65, 3.18, 4.04], [6.51, 10.49, 10.42], [7.0, 7.59, 9.41], [3.03, 3.04, 1.5], [3.67, 5.9, 8.92], [5.95, 0.36, 8.22], [1.21, 1.19, 1.92], [8.18, 6.31, 1.84], [3.86, 4.28, 6.75], [3.43, 7.18, 6.82], [9.87, 2.19, 6.42], [4.26, 0.5, 10.23], [9.15, 10.0, 4.05], [2.06, 11.16, 8.86], [0.24, 11.27, 6.92], [7.5, 0.57, 3.0], [7.59, 3.37, 1.55], [7.08, 8.57, 3.3], [0.36, 6.51, 2.45], [10.8, 4.06, 7.86], [2.8, 10.97, 3.87]], "Si": [[1.72, 2.32, 0.9], [2.6, 6.9, 8.19], [5.56, 5.48, 3.64], [7.01, 7.45, 2.11], [9.43, 3.57, 7.14], [11.34, 5.37, 8.62], [1.79, 6.85, 1.83], [4.05, 0.2, 4.72], [4.68, 5.05, 7.94], [6.62, 7.46, 7.84], [10.35, 9.37, 3.15], [2.67, 0.22, 10.3], [8.56, 4.73, 4.52], [3.49, 7.14, 5.22], [3.28, 4.17, 2.63], [11.19, 0.72, 2.58], [0.77, 8.02, 5.26], [5.82, 0.47, 9.84], [10.88, 4.34, 11.35], [10.05, 6.46, 2.34]], "Ti": [[6.94, 3.41, 9.47], [9.79, 7.73, 7.44], [6.14, 8.71, 10.58], [8.24, 4.72, 0.58], [3.04, 3.13, 5.56], [3.1, 8.77, 0.35], [8.37, 2.14, 2.62], [3.65, 9.49, 3.13], [0.05, 1.36, 5.93], [5.68, 10.46, 6.98]]}}, "density": {"method": "The volume that VASP's r²SCAN+rVV10 gave after the learned potential's quench.", "known_error": "It was 4% from the measured density (root mean square) in 45 oxide glasses and dense films.", "g_per_cm3": 2.57}, "thermal_conductivity": {"method": "Calculated by the harmonic theory of Allen and Feldman, in r²SCAN+rVV10 without spin, by our plane-wave PAW DFT code. That relaxed the cell's atoms again at its volume, to 0.003 eV/Å, and found its force constants by perturbation theory, at 500 eV and Γ. They were interpolated to 4×4×4 wavevectors, with the long-ranged forces of the Born charges. A mode's diffusivity sums its couplings to the others by the heat flux, and we gave that sum's delta function a Gaussian's standard deviation of 1.4 meV, which is four spacings of the lower half of the modes. The modes have Bose–Einstein statistics, and the structure is frozen at every temperature. Anharmonicity, the long free paths of sound waves, any electrons' heat and a film's interfaces are left out.", "known_error": "It usually reads low, and it failed its check on films. For about 55 bulk oxide glasses at room temperature, it gave a median 0.8 of the measured value, and 0.65 to 1.1 for eight in ten. About a quarter of those were measured as diffusivities, which we multiplied by our own heat capacities. For 19 oxide and nitride films the median was 0.8 too, but that range was 0.5 to 1.6, and it predicted the changes between one laboratory's films no better than assuming none. In–Zn and In–Ga–Zn oxides read 0.45 to 0.75, and no oxide of Hf or Zr could be checked. Other temperatures are nearly unchecked, and the cold values can be much lower still, as Si₃N₄'s was at 100 K.", "at_300_k_w_per_m_k": 0.794, "along_x_y_and_z_at_300_k_w_per_m_k": [0.81, 0.89, 0.684], "by_temperature_w_per_m_k": {"100 K": 0.423, "150 K": 0.568, "200 K": 0.667, "250 K": 0.739, "300 K": 0.794, "400 K": 0.872, "500 K": 0.92, "600 K": 0.952}}, "dielectric_response": {"method": "Perturbation theory in r²SCAN+rVV10 by our DFT code, on a shifted 2×2×2 mesh, with the ions' part from the harmonic modes at Γ. One soft mode can dominate that part in a cell.", "known_error": "These weren't themselves checked against measurements. In 356 oxide cells both constants were a median 2% above those of a method in VASP, whose static constant erred by about 25% against measured oxides. That one was 1.6 to 1.8 times too high for five of nine films with much La or Zr, and only 0.4 to 0.6 of the four highest measured constants, those of Nb₂O₅, SrTa₂O₆, LaLuO₃ and a bismuth borate.", "electronic_dielectric_constant": 2.77, "static_dielectric_constant": 6.1, "mean_born_charges_e": {"Nb": 5.51, "O": -1.89, "Si": 3.61, "Ti": 3.97}}, "run_times": ["r²SCAN+rVV10 relaxation, perturbation theory with a field and Allen–Feldman sums in our DFT code (97 atoms): 429 s on 16 vCPUs (AMD EPYC)."]}